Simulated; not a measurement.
{"series": "on α-cristobalite SiO₂(101) with 4.9 single silanols per nm²: first SiH₂(NEt₂)₂ binds at O–H and loses NEt₂ as HNEt₂; and in this step the radical R takes a hydrogen from the grafted group's central atom", "what_changes": "the radical R", "about": "These values are gathered from the members' own records, and the series may have further members that aren't given here. A pair of members is compared in the methods that have both. The methods disagree on it if two put it in opposite orders, each by more than any stated margin, and it's otherwise too close to tell if one is within that margin. Signs are counted likewise. A percentage is null where the mean size is within the margin. Agreement between methods doesn't show that they're right.", "quantities": [{"quantity": "the adsorption energy, in eV", "methods_and_checks": ["Plane-wave PAW DFT on slabs in the DFT code, with no zero-point terms. A learned potential proposed the structures, r²SCAN+rVV10 converged them, and any other method is a single point on those. This sort of step hasn't been checked against measurements. Where 17 of our saddles' energies from the gas were set against experiments, mostly for small molecules on silicon and metals, r²SCAN+rVV10 was off by 0.38 eV on average (70% of their mean size), and too low in 16. On the same structures the error was 0.30 eV (55%) in rev-vdW-DF2, 0.28 eV (51%) in RPBE. RPBE has no dispersion term, so can put a state that dispersion binds, as it does a large adsorbed molecule, far too high. The methods' agreement is therefore also counted without it. A value “on a cluster” is a hybrid's on the slab, corrected to the named method on a cluster that is cut from it, and so isn't independent of that hybrid's."], "members": [{"member": "H", "note": "Its radical was aimed by rule, with no wider search.", "r²SCAN+rVV10": -0.07, "CCSD(T) on a cluster": 0.02, "HSE06-D3(BJ)": -0.02, "rev-vdW-DF2": -0.06, "RPBE": 0.09, "ωB97M-V": 0.06}, {"member": "O", "note": "Its own record lists a doubt. Its radical was aimed by rule, with no wider search.", "r²SCAN+rVV10": -0.2, "HSE06-D3(BJ)": -0.08, "rev-vdW-DF2": -0.2, "RPBE": 0.1, "ωB97M-V": -0.13}], "agreement": {"margin": 0.03, "all methods but CCSD(T) on a cluster and RPBE": {"on_each_member's_sign": {"agree": 1, "disagree": 1}, "on_each_pair's_order": {"agree": 1, "disagree": 0}}, "all methods": {"on_each_member's_sign": {"agree": 0, "disagree": 2}, "on_each_pair's_order": {"agree": 0, "disagree": 0, "too_close_to_tell": 1}}, "HSE06-D3(BJ) against r²SCAN+rVV10": {"on_each_member's_sign": {"agree": 1, "disagree": 0, "too_close_to_tell": 1}, "on_each_pair's_order": {"agree": 1, "disagree": 0}, "mean_difference": 0.085, "mean_absolute_difference_as_percent_of_the_mean_size": 63.0, "mean_absolute_difference_in_changes_between_members_as_percent_of_their_mean_size": 53.8}, "rev-vdW-DF2 against r²SCAN+rVV10": {"on_each_member's_sign": {"agree": 2, "disagree": 0}, "on_each_pair's_order": {"agree": 1, "disagree": 0}, "mean_difference": 0.005, "mean_absolute_difference_as_percent_of_the_mean_size": 3.7, "mean_absolute_difference_in_changes_between_members_as_percent_of_their_mean_size": 7.7}, "ωB97M-V against r²SCAN+rVV10": {"on_each_member's_sign": {"agree": 1, "disagree": 1}, "on_each_pair's_order": {"agree": 1, "disagree": 0}, "mean_difference": 0.1, "mean_absolute_difference_as_percent_of_the_mean_size": 74.1, "mean_absolute_difference_in_changes_between_members_as_percent_of_their_mean_size": 46.2}, "RPBE against r²SCAN+rVV10": {"on_each_member's_sign": {"agree": 0, "disagree": 2}, "on_each_pair's_order": {"agree": 0, "disagree": 0, "too_close_to_tell": 1}, "mean_difference": 0.23, "mean_absolute_difference_as_percent_of_the_mean_size": 170.4, "mean_absolute_difference_in_changes_between_members_as_percent_of_their_mean_size": 107.7}}}, {"quantity": "the reaction energy, in eV", "methods_and_checks": ["Plane-wave PAW DFT on slabs in the DFT code, with no zero-point terms. A learned potential proposed the structures, r²SCAN+rVV10 converged them, and any other method is a single point on those. This sort of step hasn't been checked against measurements. Where 17 of our saddles' energies from the gas were set against experiments, mostly for small molecules on silicon and metals, r²SCAN+rVV10 was off by 0.38 eV on average (70% of their mean size), and too low in 16. On the same structures the error was 0.30 eV (55%) in rev-vdW-DF2, 0.28 eV (51%) in RPBE. RPBE has no dispersion term, so can put a state that dispersion binds, as it does a large adsorbed molecule, far too high. The methods' agreement is therefore also counted without it. A value “on a cluster” is a hybrid's on the slab, corrected to the named method on a cluster that is cut from it, and so isn't independent of that hybrid's."], "members": [{"member": "H", "note": "Its radical was aimed by rule, with no wider search.", "r²SCAN+rVV10": -0.62, "CCSD(T) on a cluster": -0.48, "HSE06-D3(BJ)": -0.5, "rev-vdW-DF2": -0.75, "RPBE": -0.7, "ωB97M-V": -0.44}, {"member": "O", "note": "Its own record lists a doubt. Its radical was aimed by rule, with no wider search.", "r²SCAN+rVV10": -0.58, "HSE06-D3(BJ)": -0.47, "rev-vdW-DF2": -0.64, "RPBE": -0.66, "ωB97M-V": -0.29}], "agreement": {"margin": 0.03, "all methods but CCSD(T) on a cluster and RPBE": {"on_each_member's_sign": {"agree": 2, "disagree": 0}, "on_each_pair's_order": {"agree": 0, "disagree": 0, "too_close_to_tell": 1}}, "all methods": {"on_each_member's_sign": {"agree": 2, "disagree": 0}, "on_each_pair's_order": {"agree": 0, "disagree": 0, "too_close_to_tell": 1}}, "HSE06-D3(BJ) against r²SCAN+rVV10": {"on_each_member's_sign": {"agree": 2, "disagree": 0}, "on_each_pair's_order": {"agree": 0, "disagree": 0, "too_close_to_tell": 1}, "mean_difference": 0.115, "mean_absolute_difference_as_percent_of_the_mean_size": 19.2, "mean_absolute_difference_in_changes_between_members_as_percent_of_their_mean_size": 25.0}, "rev-vdW-DF2 against r²SCAN+rVV10": {"on_each_member's_sign": {"agree": 2, "disagree": 0}, "on_each_pair's_order": {"agree": 1, "disagree": 0}, "mean_difference": -0.095, "mean_absolute_difference_as_percent_of_the_mean_size": 15.8, "mean_absolute_difference_in_changes_between_members_as_percent_of_their_mean_size": 175.0}, "ωB97M-V against r²SCAN+rVV10": {"on_each_member's_sign": {"agree": 2, "disagree": 0}, "on_each_pair's_order": {"agree": 1, "disagree": 0}, "mean_difference": 0.235, "mean_absolute_difference_as_percent_of_the_mean_size": 39.2, "mean_absolute_difference_in_changes_between_members_as_percent_of_their_mean_size": 275.0}, "RPBE against r²SCAN+rVV10": {"on_each_member's_sign": {"agree": 2, "disagree": 0}, "on_each_pair's_order": {"agree": 1, "disagree": 0}, "mean_difference": -0.08, "mean_absolute_difference_as_percent_of_the_mean_size": 13.3, "mean_absolute_difference_in_changes_between_members_as_percent_of_their_mean_size": 0.0}}}]}